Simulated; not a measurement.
{"material": "amorphous Nb₁O₁.₈₂N₀.₄₅ on 4H-SiC", "family": "amorphous insulators on GaN and silicon carbide", "design": {"channel": "4H-SiC", "host": "Nb", "guest": null, "share": 0.4, "nitrogen": 0.2}, "what": "one cell of amorphous Nb₁O₁.₈₂N₀.₄₅", "formula": "Nb31N15O55", "method": "Quenched from the melt with the learned potential PET-MAD, which also gave the vibrations, and relaxed with its cell in r²SCAN (our DFT code). The gap with vibrations is from one snapshot, so its difference from the gap at rest is noisy. A gap is at Γ. It passes over one filled level for every 20 anions, and up to as many empty ones that are spread over fewer than ten atoms. Our DFT code is version 0.2.0, and VASP is version 6.6.1, in our patched build r10. PET-MAD gives forces in two ways, as the gradient of its energy and by a quicker direct prediction, which needn't agree with it. This cell was quenched with the gradient, and the glasses in the method's own check against measurements with the direct forces. The optical permittivity is from r²SCAN in VASP.", "check_against_measurements": {"summary": "Barriers for holes were compared with 18 photoemission values from three groups, mostly of simple oxides on GaN. A change of insulator within one group's values was 0.63 eV off, against 1.03 eV for predicting no change, but among the metal oxides alone it was hardly better than predicting no change. Barriers for electrons failed the same check (1.6 eV off, no better than no change), and oxynitrides, the interface's own dipole and the other properties are unchecked.", "properties": {"barrier for holes": {"bar": "missed, with an error in a change of 0.63 eV, where 0.5 was allowed and predicting no change gives 1.03", "least_change_taken_as_resolved": "0.65 eV"}}, "failed": {"barrier for electrons": "an error in a change of 1.63 eV, against a bar of 0.50 and 1.60 for predicting no change"}}, "known_limit": "Against 12 measured cases on GaN and SiC, ten of this method's conduction edges were within about 0.8 eV, as often high as low. MgO's was about 3 eV too low, and that of an oxide of Al and Ti 1.5 eV too high. So a change in the barrier for electrons between insulators was no better than predicting none.", "caveats": ["By our own rule, a cell is partly crystallised if its cations' strongest Bragg peak is over half a perfect crystal's. Glassy ones have 0.15 to 0.4 of it, and some lie between.", "The hybrid's gaps of these glasses can miss those of real films by about 2 eV either way. Silica's is 9.9 eV against a measured 8.9 (Afanas'ev and Stesmans, 2000), and MgO's barriers on GaN are 2.3 eV for holes and 0.1 for electrons, against a measured 1.2 and 2.8 (Supardan and colleagues, 2019)."], "quench_ps": 13.8, "partly_crystallised": false, "density_g_cm3": 4.13, "optical_permittivity_zz": 4.901, "gap_ev": {"r2scan": 2.787, "hse06": 3.601, "dielectric_dependent_pbe0": 3.994, "dielectric_dependent_pbe0_with_vibrations": 3.851}, "cations": {"Nb": {"anions_around": 5.387, "median_bond_angstrom": 1.961}}, "largest_force_left_ev_angstrom": 0.039, "structure_from_learned_potential": {"lattice_angstrom": [[11.753, 0.0, 0.0], [0.0, 11.753, 0.0], [0.0, 0.0, 11.753]], "sites_fractional": [["O", 0.5167, 0.2119, 0.0008], ["O", 0.3938, 0.5616, 0.9724], ["O", 0.7046, 0.7863, 0.6898], ["N", 0.5778, 0.1479, 0.5479], ["Nb", 0.2133, 0.1018, 0.8501], ["Nb", 0.5415, 0.7338, 0.1813], ["N", 0.9782, 0.4, 0.8489], ["Nb", 0.9491, 0.6487, 0.6263], ["O", 0.4145, 0.0545, 0.1584], ["O", 0.193, 0.8817, 0.1257], ["Nb", 0.2372, 0.871, 0.9679], ["O", 0.8252, 0.6184, 0.918], ["O", 0.7396, 0.1572, 0.9609], ["O", 0.1444, 0.1206, 0.7097], ["N", 0.3943, 0.8952, 0.9505], ["Nb", 0.1303, 0.3678, 0.9977], ["Nb", 0.6433, 0.2748, 0.8997], ["Nb", 0.7956, 0.6237, 0.3611], ["N", 0.8553, 0.5271, 0.6739], ["Nb", 0.6659, 0.1856, 0.42], ["O", 0.9312, 0.8003, 0.6981], ["O", 0.8065, 0.1629, 0.4948], ["O", 0.3316, 0.0654, 0.5655], ["Nb", 0.8295, 0.476, 0.8477], ["O", 0.69, 0.5634, 0.4934], ["O", 0.0925, 0.0299, 0.2673], ["O", 0.67, 0.0706, 0.3155], ["O", 0.16, 0.4541, 0.3243], ["N", 0.2789, 0.4726, 0.7875], ["N", 0.2565, 0.7276, 0.8945], ["O", 0.8857, 0.9965, 0.8798], ["N", 0.3796, 0.7423, 0.1196], ["N", 0.7339, 0.854, 0.8928], ["Nb", 0.2475, 0.0341, 0.1924], ["N", 0.1187, 0.227, 0.8981], ["O", 0.5086, 0.9538, 0.6625], ["O", 0.8026, 0.7657, 0.2879], ["O", 0.5249, 0.4639, 0.6463], ["O", 0.7622, 0.023, 0.6753], ["N", 0.4809, 0.7159, 0.56], ["Nb", 0.7589, 0.9958, 0.9924], ["Nb", 0.2853, 0.7718, 0.2482], ["Nb", 0.403, 0.6257, 0.4583], ["Nb", 0.8258, 0.9045, 0.7594], ["N", 0.6005, 0.8723, 0.2096], ["O", 0.8009, 0.9669, 0.1383], ["O", 0.0718, 0.625, 0.7408], ["Nb", 0.6751, 0.6997, 0.8771], ["O", 0.5295, 0.4372, 0.138], ["Nb", 0.9944, 0.076, 0.3812], ["Nb", 0.2173, 0.1933, 0.5627], ["O", 0.4846, 0.5066, 0.3816], ["O", 0.2326, 0.1926, 0.2206], ["O", 0.5921, 0.998, 1.0], ["O", 0.8965, 0.2016, 0.7094], ["O", 0.1171, 0.3185, 0.6334], ["O", 0.8775, 0.9721, 0.3739], ["O", 0.1411, 0.693, 0.232], ["Nb", 0.6883, 0.4792, 0.6247], ["Nb", 0.4563, 0.1146, 0.6521], ["O", 0.2984, 0.926, 0.3032], ["O", 0.7363, 0.3928, 0.96], ["O", 0.3771, 0.1062, 0.8308], ["Nb", 0.371, 0.4238, 0.666], ["O", 0.6556, 0.8742, 0.4517], ["O", 0.7339, 0.3399, 0.7592], ["O", 0.2534, 0.6825, 0.4041], ["O", 0.2175, 0.2598, 0.4266], ["Nb", 0.1841, 0.5884, 0.8435], ["O", 0.9916, 0.2348, 0.3363], ["O", 0.123, 0.5323, 0.9792], ["O", 0.596, 0.3022, 0.3309], ["O", 0.948, 0.5831, 0.3174], ["O", 0.8591, 0.6893, 0.4956], ["O", 0.3159, 0.5115, 0.5441], ["Nb", 0.0306, 0.2734, 0.7591], ["O", 0.0644, 0.6089, 0.5136], ["N", 0.0568, 0.3391, 0.1333], ["Nb", 0.5866, 0.833, 0.5913], ["N", 0.5888, 0.6963, 0.0157], ["Nb", 0.1029, 0.5964, 0.358], ["O", 0.5208, 0.7271, 0.8088], ["O", 0.5087, 0.3758, 0.8697], ["O", 0.1507, 0.9525, 0.8583], ["O", 0.0871, 0.0806, 0.505], ["O", 0.2557, 0.0617, 0.0202], ["Nb", 0.4318, 0.7248, 0.9402], ["Nb", 0.4304, 0.4132, 0.0058], ["Nb", 0.1236, 0.3015, 0.2727], ["Nb", 0.7288, 0.912, 0.2996], ["O", 0.7584, 0.4663, 0.3017], ["Nb", 0.7406, 0.1954, 0.6558], ["O", 0.6741, 0.555, 0.7819], ["O", 0.7055, 0.3329, 0.5539], ["N", 0.3568, 0.2622, 0.6431], ["O", 0.6061, 0.1755, 0.7625], ["O", 0.636, 0.6273, 0.2657], ["Nb", 0.449, 0.062, 0.0054], ["O", 0.4367, 0.725, 0.3223], ["Nb", 0.6, 0.4548, 0.2815], ["N", 0.2879, 0.351, 0.0329]]}, "structure_after_r2scan": {"lattice_angstrom": [[11.496, -0.035, 0.19], [-0.035, 11.729, -0.201], [0.19, -0.201, 11.846]], "sites_fractional": [["O", 0.514, 0.2116, 0.998], ["O", 0.3907, 0.5574, 0.9897], ["O", 0.7041, 0.7894, 0.6758], ["N", 0.5799, 0.1386, 0.5393], ["Nb", 0.2067, 0.0956, 0.854], ["Nb", 0.5441, 0.7378, 0.1892], ["N", 0.9796, 0.4016, 0.8448], ["Nb", 0.9575, 0.6414, 0.6209], ["O", 0.416, 0.0465, 0.1532], ["O", 0.1852, 0.8898, 0.1354], ["Nb", 0.2243, 0.8709, 0.9762], ["O", 0.8276, 0.6174, 0.919], ["O", 0.7402, 0.1574, 0.9481], ["O", 0.1483, 0.1174, 0.7116], ["N", 0.3847, 0.8908, 0.9519], ["Nb", 0.1204, 0.3588, 0.004], ["Nb", 0.6425, 0.2724, 0.8951], ["Nb", 0.7997, 0.6225, 0.3574], ["N", 0.8573, 0.522, 0.6689], ["Nb", 0.6675, 0.1952, 0.4193], ["O", 0.9389, 0.8005, 0.6838], ["O", 0.8205, 0.1525, 0.4886], ["O", 0.3344, 0.062, 0.5646], ["Nb", 0.8285, 0.477, 0.8442], ["O", 0.6927, 0.5491, 0.4904], ["O", 0.0956, 0.0967, 0.2713], ["O", 0.6889, 0.0809, 0.3114], ["O", 0.1731, 0.4458, 0.3137], ["N", 0.2744, 0.4777, 0.7952], ["N", 0.2442, 0.7179, 0.9172], ["O", 0.8883, 0.9973, 0.863], ["N", 0.3815, 0.7534, 0.1294], ["N", 0.7371, 0.8493, 0.883], ["Nb", 0.2434, 0.0493, 0.1983], ["N", 0.1049, 0.2204, 0.9004], ["O", 0.5066, 0.9544, 0.6679], ["O", 0.8099, 0.7635, 0.2884], ["O", 0.5256, 0.4631, 0.649], ["O", 0.7607, 0.0189, 0.6645], ["N", 0.4871, 0.7226, 0.5558], ["Nb", 0.7612, 0.9948, 0.9821], ["Nb", 0.2822, 0.7849, 0.2579], ["Nb", 0.3948, 0.6343, 0.4614], ["Nb", 0.8275, 0.9007, 0.7466], ["N", 0.6115, 0.8757, 0.2075], ["O", 0.8087, 0.9665, 0.1209], ["O", 0.0662, 0.6255, 0.7454], ["Nb", 0.673, 0.6961, 0.8829], ["O", 0.5274, 0.4277, 0.1405], ["Nb", 0.9717, 0.1066, 0.4036], ["Nb", 0.2217, 0.1873, 0.5624], ["O", 0.4701, 0.516, 0.3755], ["O", 0.2696, 0.2086, 0.2155], ["O", 0.5921, 0.9962, 0.9912], ["O", 0.8999, 0.1953, 0.7031], ["O", 0.1261, 0.3174, 0.6372], ["O", 0.8982, 0.978, 0.3428], ["O", 0.1492, 0.6876, 0.2304], ["Nb", 0.6923, 0.4735, 0.6223], ["Nb", 0.4571, 0.1149, 0.6546], ["O", 0.2829, 0.944, 0.3115], ["O", 0.7315, 0.3944, 0.9559], ["O", 0.3736, 0.1021, 0.8293], ["Nb", 0.3674, 0.4267, 0.6683], ["O", 0.6669, 0.8866, 0.4439], ["O", 0.7344, 0.3356, 0.7547], ["O", 0.2437, 0.6908, 0.4101], ["O", 0.226, 0.2487, 0.428], ["Nb", 0.1664, 0.5825, 0.8571], ["O", 0.9875, 0.2632, 0.3642], ["O", 0.1075, 0.5233, 0.993], ["O", 0.586, 0.3093, 0.3458], ["O", 0.9533, 0.5747, 0.3116], ["O", 0.8623, 0.6823, 0.4929], ["O", 0.3157, 0.52, 0.5541], ["Nb", 0.0336, 0.27, 0.7593], ["O", 0.0668, 0.5886, 0.5084], ["N", 0.0545, 0.3156, 0.1411], ["Nb", 0.5916, 0.8439, 0.5832], ["N", 0.5895, 0.695, 0.0238], ["Nb", 0.1104, 0.5862, 0.3503], ["O", 0.5169, 0.7179, 0.8226], ["O", 0.5045, 0.3719, 0.8677], ["O", 0.1427, 0.9467, 0.8629], ["O", 0.0775, 0.0842, 0.5096], ["O", 0.2489, 0.066, 0.0225], ["Nb", 0.4236, 0.7199, 0.955], ["Nb", 0.4273, 0.4069, 0.0075], ["Nb", 0.129, 0.2846, 0.2737], ["Nb", 0.7411, 0.9171, 0.2965], ["O", 0.7563, 0.466, 0.2885], ["Nb", 0.7457, 0.1877, 0.6522], ["O", 0.6743, 0.5523, 0.7836], ["O", 0.7167, 0.3225, 0.5491], ["N", 0.3613, 0.2624, 0.6456], ["O", 0.6041, 0.1719, 0.7543], ["O", 0.6326, 0.6289, 0.2731], ["Nb", 0.4451, 0.0591, 0.002], ["O", 0.4317, 0.7415, 0.3302], ["Nb", 0.5942, 0.4558, 0.2807], ["N", 0.2813, 0.3425, 0.0248]]}, "run_times": ["r²SCAN and HSE06 on the channel's crystal in our DFT code (8 atoms): 8 s on 16 vCPUs (Intel Xeon).", "melt and quench of the insulator on the channel with PET-MAD, 10 runs (274 atoms): 786 to 1,863 s each on 16 vCPUs (AMD EPYC, Intel Xeon).", "r²SCAN relaxation of the stack in our DFT code, 10 runs (370 atoms): 234 to 941 s each on 16 vCPUs (AMD EPYC, Intel Xeon).", "melt, quench and vibrations of the glass with PET-MAD, on its energy's gradient, 6 runs (101 atoms): 2,544 to 3,145 s each on 4 vCPUs (AMD EPYC).", "r²SCAN relaxation of the glass in our DFT code, 6 runs (101 atoms): 248 to 1,677 s each on 16 vCPUs (AMD EPYC, Intel Xeon).", "levels of the glass in our DFT code, once with HSE06 and twice with dielectric-dependent PBE0, 6 runs (101 atoms): 246 to 485 s each on 16 vCPUs (AMD EPYC, Intel Xeon)."]}